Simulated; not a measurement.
{"formula": "La2Ti2O5S2", "space_group": "I4/mmm", "property": "elastic stiffness", "method": {"name": "r²SCAN, from the stresses under small strains with the atoms relaxed, at 0 K", "program": "dft", "known_error": "In our tests of r²SCAN on semiconductors and insulators without moments, the bulk modulus was typically 6% from the measured one (167 crystals), and the shear modulus 4%, mostly too high (57)."}, "notes": ["The remaining notes are on the crystal's structure and ground state.", "The gap in r²SCAN is typically 20 to 30% too narrow, by our tests."], "caution": "Some of these results are doubtful; see the notes after them.", "values": {"bulk_modulus_GPa": null, "shear_modulus_GPa": null, "young_modulus_GPa": null, "poisson_ratio": null, "elastically_stable": null, "elastic_constants_GPa": null, "density_g_per_cm3": 4.83}, "structure": {"cell": {"a": 3.895, "c": 23.469}, "sites": [["La", "4e", 0, 0, 0.3356], ["Ti", "4e", 0, 0, 0.0763], ["O", "2a", 0, 0, 0], ["O", "8g", 0, 0.5, 0.0942], ["S", "4e", 0, 0, 0.2019]], "relaxed_in": "r²SCAN", "starting_structure": "a calculated one from the Alexandria database"}, "ground_state": {"method": "r²SCAN", "program": "dft", "energy_above_hull_meV_per_atom": 6, "magnetic_order": "none"}, "notes_on_the_results": {"notes": ["Two cells with opposite strains lie on average 0.23 meV per atom lower than they would if their stress were linear in the strain, so the stresses give no reliable elastic constants. That happens where the structure is a shallow saddle at 0 K, so that a small strain of either sign tips its atoms off their places.", "A linear fit to the stresses all the same gives, in GPa, C₁₁ = 235, C₁₂ = 85.6, C₁₃ = 88.9, C₃₃ = 148, C₄₄ = 34.8, C₆₆ = 114 (atoms relaxed under strains of about 1%, x along a and y in the plane of a and b). Hill's mean of those gives a bulk modulus of 124 GPa and a shear modulus of 54.2 GPa. These numbers may be far off, and don't count as results."]}, "run_times": {"this_property": ["r²SCAN relaxation in a fixed cell for the elastic constants, 4 runs (11 atoms, 128 k-points): from 12 s (6 steps) to 19 s (7 steps) on 16 vCPUs (AMD EPYC), summing to 65 s.", "r²SCAN relaxation in a fixed cell for the elastic constants (11 atoms, 128 k-points, 2 steps): 18 s on 4 vCPUs (AMD EPYC).", "Together these used 19 vCPU-minutes."]}}